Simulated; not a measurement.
{"formula": "ErOs2", "space_group": "P6_3/mmc", "property": "surface energy and work function", "of": {"face": "(0 0 0 1)", "termination": "half a plane of Os, with Er at 0.58 Å beneath it as cut"}, "method": {"name": "r²SCAN on a slab", "program": "our DFT code", "known_error": "In our r²SCAN tests, work functions were 0.2 eV too low on average and up to 0.7 (37 faces of 16 crystals), and five elements' mean surface energies within 21% of measurement; compounds' are untested."}, "notes": ["The surface stress is rough: in our test on one face of a metal, it went from 0.8 to 1.9 N/m with the mesh and the thickness.", "The cut leaves half of one plane on each side, and a face that ends in a whole plane can have very different values.", "The cut breaks 37.6 Er–Os (3.09 to 3.14 Å), 12.5 Er–Er (3.25 Å) and 12.5 Os–Os (2.70 Å) bonds per nm², for the two new faces together.", "The slab is bare and stoichiometric. A learned potential (PET-OMat) chose its cut and starting positions, from which r²SCAN relaxed it. A reconstruction may have been missed, and no other thickness was tried.", "The values leave out spin–orbit coupling.", "The remaining notes are on the crystal's structure and ground state.", "Er is calculated as trivalent, with its 4f electrons held in the core, so their moment and levels are left out. Its PAW file is pslibrary's, regenerated with an added f projector that was set by agreement with VASP.", "The ground state's values with spin–orbit coupling are our DFT code's without it, plus the changes that VASP finds in r²SCAN, since our DFT code can't add it with our PAW files that hold 4f electrons in the core."], "values": {"surface_energy_J_per_m2": 2.34, "work_function_eV": 2.77, "tensile_surface_stress_averaged_over_directions_N_per_m": 0.8, "outer_atoms_move_out_from_slab_middle_A": {"Os": -0.38}}, "structure": {"cell": {"a": 5.255, "c": 8.803}, "sites": [["Er", "4f", "1/3", "2/3", 0.0657], ["Os", "2a", 0, 0, 0], ["Os", "6h", 0.8281, 0.6562, 0.25]], "relaxed_in": "r²SCAN", "starting_structure": "a calculated one from the Materials Project", "slab": {"atoms": 48, "thickness_A": 17.6, "surface_cell": {"a": 5.25, "b": 9.1, "gamma": 90.0}}}, "ground_state": {"method": "r²SCAN", "program": "our DFT code", "energy_above_hull_meV_per_atom": 0, "magnetic_order_without_4f_moments": "none"}, "notes_on_the_results": {"notes": ["Another cut of this face gives 2.38 J/m², as the mean of its two sides."]}, "run_times": {"this_property": ["The learned potential PET-OMat, first guess at the structure, which DFT may not use (12 atoms): 9 s on 4 vCPUs (AMD EPYC).", "The learned potential PET-OMat, screening and relaxations of candidate slabs, 4 runs (at most 112 atoms): from 42 s (1 face) to 3.1 min (12 faces) on 16 vCPUs (AMD EPYC), summing to 6.7 min.", "Our DFT code, r²SCAN relaxation in a fixed cell, 5 runs (cell with vacuum): from 17 s (24 atoms, 49 k-points, 6 steps) to 4.3 min (72 atoms, 16 k-points, 6 steps) on 16 vCPUs, summing to 7.8 min.", "Our DFT code, r²SCAN single point, 9 runs: from 33 s (36 atoms, 77 k-points, cell with vacuum) to 7.8 min (36 atoms, 66 k-points, cell with vacuum) on 16 vCPUs, summing to 20 min.", "Our DFT code, r²SCAN single point (12 atoms, 968 k-points): 32 s on 4 vCPUs (Intel Xeon).", "Together these used 9.3 vCPU-hours.", "These runs were for 5 cuts of its faces together."]}}